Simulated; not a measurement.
{"formula": "In2Se3", "space_group": "Imm2", "property": "lattice thermal conductivity", "of": {"temperature_K": 600}, "method": {"name": "the phonons' Boltzmann equation with three-phonon, four-phonon and isotope scattering, and wave-like tunnelling between branches, on forces from r²SCAN+rVV10", "program": "The DFT code, phono3py 4.13 and FourPhonon 1.3, with our own scripts for the force constants", "known_error": "In our test of r²SCAN near 300 K on 7 crystals with such strongly damped phonons, it was typically a factor of 1.4 from the measured value, and mostly too low."}, "notes": ["The conductivity is a mean over directions, for the perfect lattice as it is at 0 K, whether or not that survives to this temperature.", "The force constants were fitted to the forces in 218 randomly displaced supercells, with Born charges found by perturbation theory with r²SCAN.", "The strongest bonds set the cubic forces' share, which says little of a loosely held atom.", "The carriers' medians are weighted by the heat that each mode carries, and that of the free path needn't be the product of the other two. These medians follow whichever modes still carry the heat, so more scattering can raise them.", "The carriers' speed along a direction is only its part that way, and the figures that name no direction are of the mean.", "Branches are counted from the lowest at each wavevector.", "The phonons' mesh has 2,210 wavevectors, and a listed mode's share of the heat is that of all its equivalent wavevectors together. The modes nearest Γ also stand for the longer waves that the mesh misses, so their shares, and those of the lowest frequencies, depend on the mesh. The four-phonon rates are sampled at random, so the lifetime and share of a mode that is scattered mostly that way can be far off.", "Tunnelling between branches is in the conductivity, and is left out of the shares of the heat and of the medians.", "An element's sites are numbered in the order in which the structure lists them.", "Wavevectors q are in the reciprocal axes of the conventional cell. After ≡ comes the shortest equivalent one."], "caution": "Some of these results are doubtful; see the notes after them.", "structure": {"cell": {"a": 4.084, "b": 12.31, "c": 5.777}, "sites": [["In", "4d", 0, 0.1584, 0], ["Se", "2a", 0, 0, 0.2767], ["Se", "4d", 0, 0.3473, 0.2102]], "relaxed_in": "r²SCAN+rVV10", "starting_structure": "a guess, made by putting other elements into another crystal's structure, and relaxing or resizing it with learned potentials"}, "values": {"conductivity_W_per_m_K": 1.1, "conductivity_by_axis_W_per_m_K": {"a": 1.7, "b": 0.79, "c": 0.76}, "isotopically_pure_conductivity_W_per_m_K": 1.1, "conductivity_in_100_nm_grains_W_per_m_K": 0.93, "conductivity_by_axis_within_one_100_nm_grain_W_per_m_K": {"a": 1.5, "b": 0.67, "c": 0.62}, "frequency_below_which_heat_is_carried_in_100_nm_grains_cm-1": {"50%": 40, "90%": 86}, "percent_of_heat_by_the_lowest_three_branches_in_100_nm_grains": 63, "lattice_thermal_diffusivity_mm2_per_s": 0.76, "isochoric_heat_capacity_MJ_per_m3_K": 1.41, "heat_carriers": {"median_free_path_nm": 7.2, "median_speed_km_per_s": 1.4, "median_lifetime_ps": 5.8, "percent_of_heat_capacity_that_carries_half_the_heat": 3.0}, "heat_carriers_along_the_best_direction": {"median_speed_km_per_s": 1.3, "median_lifetime_ps": 4.8, "percent_of_heat_capacity_that_carries_half_the_heat": 3.1}, "heat_carriers_along_the_worst_direction": {"median_speed_km_per_s": 1.0, "median_lifetime_ps": 7.2, "percent_of_heat_capacity_that_carries_half_the_heat": 0.69}, "frequency_below_which_heat_is_carried_cm-1": {"50%": 36, "90%": 81}, "percent_of_heat_by_frequency_cm-1": {"0 to 20": 25, "20 to 40": 31, "40 to 60": 21, "60 to 80": 12, "80 to 100": 3, "100 to 120": 0, "120 to 140": 0, "140 to 160": 2, "160 to 180": 2, "over 180": 3}, "percent_of_heat_by_branch": {"1": 31, "2": 24, "3": 13, "4": 9, "5": 8, "6": 6, "7 to 15": 10}, "modes_that_carry_the_most_heat": [{"branch": 1, "at": "q = (1/17, 1/5, 1/13)", "equivalent_wavevectors": 8, "frequency_cm-1": 11, "speed_km_per_s": 1.6, "lifetime_ps": 39, "percent_of_heat": 1.5}, {"branch": 3, "at": "q = (0, 0, 1/13)", "equivalent_wavevectors": 2, "frequency_cm-1": 12, "speed_km_per_s": 2.6, "lifetime_ps": 48, "percent_of_heat": 1.4}, {"branch": 3, "at": "q = (1/17, 0, 0)", "equivalent_wavevectors": 2, "frequency_cm-1": 17, "speed_km_per_s": 3.4, "lifetime_ps": 23, "percent_of_heat": 1.3}, {"branch": 3, "at": "q = (1/17, 1/5, 0)", "equivalent_wavevectors": 4, "frequency_cm-1": 19, "speed_km_per_s": 2.7, "lifetime_ps": 18, "percent_of_heat": 1.1}, {"branch": 1, "at": "q = (1/17, 0, 1/13)", "equivalent_wavevectors": 4, "frequency_cm-1": 10, "speed_km_per_s": 1.6, "lifetime_ps": 48, "percent_of_heat": 1.0}, {"branch": 2, "at": "q = (1/17, 1/5, 0)", "equivalent_wavevectors": 4, "frequency_cm-1": 15, "speed_km_per_s": 2.0, "lifetime_ps": 27, "percent_of_heat": 1.0}, {"branch": 1, "at": "q = (0, 0, 1/13)", "equivalent_wavevectors": 2, "frequency_cm-1": 8, "speed_km_per_s": 1.8, "lifetime_ps": 69, "percent_of_heat": 1.0}, {"branch": 3, "at": "q = (1/17, 0, 1/13)", "equivalent_wavevectors": 4, "frequency_cm-1": 22, "speed_km_per_s": 3.2, "lifetime_ps": 11, "percent_of_heat": 1.0}], "heat_capacity_weighted_anharmonic_linewidth_percent_of_frequency": 5.4, "that_linewidth_without_four_phonon_scattering_percent": 2.1, "cubic_forces_at_classical_thermal_displacements_percent_of_harmonic": 28, "four_phonon_percent_of_heat_carrying_phonons_scattering": 37, "tunnelling_percent_of_conductivity": 9}, "ground_state": {"method": "r²SCAN+rVV10", "program": "dft", "energy_above_hull_meV_per_atom": 14, "magnetic_order": "none"}, "notes_on_the_results": {"notes": ["The conductivity would be 116% higher without four-phonon scattering, and 2% lower in the relaxation-time approximation. The rise without four-phonon scattering is more than those collisions' share suggests, partly since it rests on modes with little other scattering, which are sampled coarsely.", "Our own correction for the longest sound waves, which phono3py's mesh samples poorly, gives 6% of the conductivity.", "The grains' walls are taken to scatter every phonon. The conductivity in grains includes 0.10 W/(m K) of tunnelling, which was calculated again with the walls' scattering added to the modes' widths. The values by axis within one grain include tunnelling.", "Tunnelling isn't calculated again for the mean values without four-phonon scattering and with one isotope of each element, but is held at 0.10 W/(m K).", "By the fitted force constants, the lowest optical mode at Γ is 32 cm⁻¹, moving the atoms mostly along a, with 87% of its kinetic energy on Se (83% on Se1) and 13% on In; and the lowest mode of the waves that double the cell, at the zone-boundary point q = (0, 0, 1) ≡ (0, 1, 0), is 21 cm⁻¹, moving the atoms mostly along a, with 62% of its kinetic energy on In and 38% on Se (38% on Se2). Under 40 cm⁻¹ the fit can be off by tens of cm⁻¹, and can hide a weak instability. A mode can be low because its atoms are heavy, so these shares needn't show which atom is held most loosely.", "At 600 K its phonons are strongly damped. Heat then also shifts their frequencies, which is left out, and can change the value by a third or more.", "A separate calculation of its harmonic spectrum, by frozen waves, found no imaginary mode at its own wavevectors.", "The remaining notes are on the crystal's structure and ground state.", "The crystal lies 14 meV per atom above another structure of this formula, one built by analogy with a form of In₂S₃, in space group I4_1/amd.", "Another structure of this formula, a measured one (COD 2106380) in space group P6_1, lies 10 meV per atom below the crystal.", "At its size, the gap in r²SCAN+rVV10 is typically 20 to 40% too narrow, by our tests, and can be under half the real one."]}, "run_times": {"this_property": ["Drawing of randomly displaced supercells: 1 s on 4 vCPUs (AMD EPYC).", "r²SCAN+rVV10 single point, 7 runs (30 atoms): from 10 s (2×2×2 k-mesh) to 25 s (3×3×3 k-mesh) on 16 vCPUs (AMD EPYC), summing to 1.9 min.", "r²SCAN+rVV10 single point, 121 runs: from 8 s (30 atoms, 8 k-points) to 17 s (30 atoms, 12 k-points) on 16 vCPUs (AMD EPYC), summing to 22 min.", "r²SCAN+rVV10 single point, 94 runs: from 14 s (20 atoms, 12 k-points) to 29 s (25 atoms, 9 k-points) on 4 vCPUs (AMD EPYC), summing to 32 min.", "r²SCAN DFPT permittivity and Born charges with their ground state (5 atoms, 243 k-points, further k-points of its own for the field's response): 41 s on 16 vCPUs (AMD EPYC).", "phono3py and FourPhonon, phonon Boltzmann transport with three-phonon scattering and randomly sampled four-phonon processes, after a fit of force constants to given forces (5 atoms, 2,210 three-phonon q-points): 3.7 min on 16 vCPUs (Intel Xeon).", "Together these used 9.7 vCPU-hours."]}}